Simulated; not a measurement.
{"title": "A matched pair for the selective deposition of Ru: Ru(C₆H₆)(chd), with SiMe₂(NMe₂)₂ as the inhibitor, on TiN(100) and on SiO₂", "precursor": "Ru(C₆H₆)(chd) [(benzene)(1,3-cyclohexadiene)ruthenium]", "inhibitor": "SiMe₂(NMe₂)₂ [bis(dimethylamino)dimethylsilane]", "co-reactant": "H₂ [hydrogen]", "series": ["Selective deposition: each precursor, after SiMe₂(NMe₂)₂ [bis(dimethylamino)dimethylsilane], on two surfaces. The first is bare TiN(100), and the second is amorphous SiO₂ with 4.1 OH per nm²", "Selective deposition: Ru(C₆H₆)(chd) [(benzene)(1,3-cyclohexadiene)ruthenium], after each inhibitor, on two surfaces. The first is bare TiN(100), and the second is amorphous SiO₂ with 4.1 OH per nm²"], "method": "Plane-wave PAW DFT, on periodic slabs. Learned potentials quenched any glass and proposed the poses and paths, and r²SCAN+rVV10 refined the lowest, so it gives the structures, bond lengths and charges. The other functionals' energies are single points on those structures, with hybrids only where the slab has a gap. A lower pose or path may exist, and only a few sorts of first reaction were searched. On a layer those were up to three sorts at what is left of the surface, and one attack on the inhibitor.", "known_errors": "Such calculations failed our test of whether they predict a measured selectivity. A kinetic rule, which we fixed beforehand, turned their energies into a call of growth on one surface, on the other, or with no selectivity. It was right for 22 of 50 published cases (44%), where always saying “no selectivity” is right for 25. Of the 25 selective cases it got 6 and had 3 backwards, and it called 9 of the other 25 selective. Where all the functionals agreed it was right for 19 of 38. On 24 further cases it got 11, as does that same guess. This tests the slabs, the energies and that rule together, and says nothing of any one energy's accuracy. The simpler comparisons of rates that are given here weren't tested themselves, and neither they nor the methods' agreement should be read as a forecast of whether or where a film grows. Each surface is one small, ideal patch, which is taken to stay as it is. A rate is that of the most reactive site that was found, however scarce, so a face with few such sites can seem as reactive as one with many. Steps, grain boundaries, dirt, later reactions, the precursor's decomposition in the gas and the growth of nuclei are left out, so a ratio of first steps' rates isn't a film's selectivity. This method's transition states missed our check against measurements: r²SCAN+rVV10 put 18 of 19, mostly of small molecules on silicon and metals, lower against the gas than experiments do, and was off by 0.38 eV on average (76% of their mean size, or 3.7 decades in a rate at 250 °C), and rev-vdW-DF2 by 0.30 eV (59%). A second check judged r²SCAN+rVV10's mean errors by pass marks that we fixed beforehand. Its measurements are mostly of small molecules, and its desorptions mostly of weakly bound ones, near 200 K. The 55 free-energy barriers to desorption from metals were 22% off, mostly too high, which passes, but is no better than guessing one value for all (rev-vdW-DF2 was 30% off, mostly too low, and misses). Without Au and Ag r²SCAN+rVV10's error is 32%, which would miss. The 31 on bare oxides and graphite were 18% off, which passes (rev-vdW-DF2 was 29% off, and misses). The 20 prefactors of desorption were 1.5 decades off, mostly too high, which only just passes, but is no better than guessing one value for all. The 16 free-energy barriers to a first reaction on metals were 26% off, mostly too low, which misses (rev-vdW-DF2 was 26% off, mostly too low, and misses). The 14 free-energy barriers to a layer's decomposition on metals were 51% off, mostly too high, which misses, and is no better than guessing one value for all (rev-vdW-DF2 was 50% off, and misses). The worst was four times too high, in a perfect layer that left its fragments no free site, and 3 more layers gave no value. The 10 chances that a precursor reacts at a collision were 4.2 decades off, too high in 8, which misses, and is no better than guessing one value for all (rev-vdW-DF2 was 4.0 decades off, too high in 8, and misses). About half of those references are our estimates from the dose that saturates a face, whereas the calculation is for its best site. The 12 chances that H₂ or CH₄ reacts at a collision with a metal were 1.6 decades off, too high in 12, which passes (rev-vdW-DF2 was 1.0 decades off, too high in 10, and passes). The 43 full layers' densities were 27% off, which misses. On metals the outcome was right for 42 of 43 molecules that react on heating, and 18 of 27 that leave whole, which misses. Another 5 of its slowest cases hadn't ended. No rate was checked for a precursor of Mo, Ru or Hf, on a native oxide, or for any precursor on a layer. The SiO₂ slab isn't in its lowest form. The values here count from the slab as it was prepared, unless they say otherwise.", "definitions": "Energies are electronic ones, in eV, with no zero-point term. A binding energy, a top and a reaction energy count from the surface and the molecule apart, and are negative where they lie lower. A reaction's top is its highest saddle, or what stands in for one, and its products may lie higher still. Its barrier is that top above the whole molecule's bound state, as it's given. No barrier was searched between that state and the gas or a path's start, so the desorption barrier is taken as the binding's size. A reaction's values are those of the site where its path was followed, and its product may lie lower at another. A table of the fastest reaction's rates takes each method's own fastest at each temperature. Where an earlier saddle is given, though, it does lie between the gas and the bound state, and the top is the highest after it. But on a layer each reaction's way in from the gas was followed too, and gives the top where it's the harder step. A layer's loss counts from the intact layer, with any co-reactant apart. It's that of one of the better-held molecules, so a weaker one may go sooner, and the last ones later. A method that has no value for it is given r²SCAN+rVV10's in the fates. Those and the uptakes are a freshly dosed layer's, before any co-reactant. A star marks what is bound to the surface, and ·H a molecule or ligand that has taken up a hydrogen.", "rates": {"about": "Rates are by transition-state theory, from each named method's energies on r²SCAN+rVV10's structures, with a value for each temperature. The spread is the range of the methods' logarithms. rev-vdW-DF2 and optB88-vdW are close kin, so their agreement shows little. Gases are ideal, with their translation, rigid rotation, symmetry number and spin. Calculated vibrations are r²SCAN+rVV10's harmonic ones, of the whole molecule and of the surface's light atoms that it engages. A small imaginary one counts as real, and any under 50 cm⁻¹ is raised to that. Estimated vibrations come from a rule of ours, which turns a gas's rigid motions into soft vibrations and is fitted to calculated ones, so their prefactors are only typical ones. On 919 calculated states, most of them outside that fit, it misses the free energy's thermal part by 12% on average (about 13-fold in a rate at 280 °C), and by far more with bulky ligands, so it's shifted to match a like calculated state where there is one. For a bulky precursor that is bonded or reacting on an insulator's layer, that shift instead comes from fits of ours to how tightly its structure is held, made on about 4,000 calculated states. With each face left out in turn, they miss those states' thermal part by 5% on average (about threefold in a rate at 250 °C). They're less sure in the most crowded states, and at a top that is no saddle. On a conductor's layer the same fits are used, and are less sure, since they were made on insulators. They're corrected there by half of their mean miss on the clean face, for that precursor or else for others. Every site is taken to cover 0.2 nm², to match the calculated one, to ignore its neighbours and to trap each molecule that strikes it while it's empty. Desorption follows from that by detailed balance. Where an earlier saddle lies between the gas and the bound molecule, desorption has to cross that too. “At once” marks a constant over kT/h, about 10¹³ s⁻¹, where this theory fails and no spread is given. A reaction's rate is how fast an unreacted site is converted for good, if that were its only reaction. A product can fall back until its by-product leaves, or until a further step uses it up, which is assumed to take a second. Only the time that a site spends unreacted is counted, so a rate can exceed that step's. A layer's group that leaves as a molecule counts as lost only once it's in the gas. An H atom that splits off an arriving molecule on a metal is assumed not to return. The rate includes the wait for a molecule, so it can't exceed the collisions, and methods that all reach that limit may still differ on the barrier. Tunnelling, other conformers and a weakly bound molecule's free gliding are left out, so the spread isn't the whole error. These are single steps on an ideal face, and not rates of growth.", "celsius": [150, 250, 350], "pressures_Pa": {"precursor": 10, "inhibitor": 100, "co-reactant": 100}}, "surfaces": {"TiN(100)": {"is": "bare TiN(100)", "work_function_eV": {"r²SCAN+rVV10": 2.79}}, "SiO₂": {"is": "amorphous SiO₂ with 4.1 OH per nm²", "note": "This is one patch of 1.5 nm² of one glass, whose sites differ from each other and from other patches'. It has strained small rings, and hollows about 5 Å deep.", "slab's_band_edges_from_the_vacuum_eV": {"r²SCAN+rVV10": {"highest_filled": -8.15, "lowest_empty": -1.93}, "HSE06-D3(BJ)": {"highest_filled": -9.09, "lowest_empty": -1.75}}}}, "precursor_on_the_clean_surfaces": {"TiN(100)": {"cell": "1.16 nm², 104 atoms before the gas, 3×3 k-points and 510 eV", "doubts": ["Some of these results are doubtful; see the notes after them."], "whole_molecule": {"held_by": "1 bond between its Ru and the face's N, 1 bond between its H and the face's Ti and 2 bonds between its C and the face's Ti", "shortest_distances_Å": {"its Ru to the face's N": 2.07, "its H to the face's Ti": 1.95, "its C to the face's Ti": 2.53}, "its_most_stretched_bond": "Ru–C, by 78%", "bader_charge_of_the_bound_molecule_e": -0.66, "binding_energy_eV": {"rev-vdW-DF2": -0.9, "optB88-vdW": -1.15}, "vibrations": "calculated"}, "fastest_reaction_by_r²SCAN+rVV10_at_250_C": {"equation": "Ru(C₆H₆)(chd) → Ru(chd)* + C₆H₆*, and then C₆H₆ leaves to the gas", "doubts": ["Some of these results are doubtful; see the notes after them."], "sort": "scission of its Ru–C₆H₆ bond", "lengths_at_its_top_Å": {"Ru–C, parting": 2.79}, "reaction_energy_with_the_by_product_in_the_gas_eV": {"r²SCAN+rVV10": -0.97, "rev-vdW-DF2": -0.82, "optB88-vdW": -1.03, "spread": "0.21 eV (22%)"}, "desorption_barrier_of_the_by_product_eV": {"r²SCAN+rVV10": 0.9, "rev-vdW-DF2": 0.73, "optB88-vdW": 0.89, "spread": "0.17 eV (19%)"}, "vibrations": "calculated", "log10_prefactor_per_second_at_250_C": 13.7, "notes_on_the_results": {"doubts": ["Its path starts from a form in which a ring has slipped on its metal. The one way there that DFT traced has a saddle above the rest of its path, at about +0.16 eV in r²SCAN+rVV10. The bound molecule lies behind that too, so it counts in the rate from the gas, but not in the barrier from there. Another way might be lower.", "Its by-product was taken away and the rest relaxed. A short scan of any bond that held it met nothing harder than the reaction itself, but no saddle was searched for, so the rate is an upper limit."]}}, "notes_on_the_results": {"doubts": ["The bound molecule has a bond far longer than in the gas (Ru–C, by 78%), so it's only loosely called whole. Its binding, and the barriers that count from it, are those of a molecule that has already opened or partly come apart."]}}, "SiO₂": {"cell": "1.45 nm², 101 atoms before the gas, 1×1 k-points and 540 eV", "whole_molecule": {"held_by": "no bond or hydrogen bond, going by distances", "shortest_distances_Å": {"its C to the face's H": 2.11}, "bader_charge_of_the_bound_molecule_e": 0.08, "binding_energy_eV": {"r²SCAN+rVV10": -1.08, "rev-vdW-DF2": -0.96, "optB88-vdW": -1.28, "HSE06-D3(BJ)": -1.19, "ωB97M-V": -1.16, "spread": "0.32 eV (30%)"}, "vibrations": "calculated", "desorption": {"log10_prefactor_per_second_at_250_C": 17.9, "log10_rate_constant_per_second": {"r²SCAN+rVV10": [6.6, 8.8, 10.2], "rev-vdW-DF2": [8.0, 9.9, 11.2], "optB88-vdW": [4.2, 6.8, 8.6], "HSE06-D3(BJ)": [5.3, 7.7, 9.3], "ωB97M-V": [5.6, 8.0, 9.6], "spread": [3.8, 3.1, 2.6]}}}, "fastest_reaction_by_r²SCAN+rVV10_at_250_C": {"equation": "O–H* + Ru(C₆H₆)(chd) → O–Ru(C₆H₆)(chd·H)*", "doubts": ["Its top is the highest structure on the lowest way through all that DFT's search calculated, and may be no true saddle.", "Some of these results are doubtful; see the notes after them."], "sort": "addition of the face's O–H to its chd ligand and its Ru", "lengths_at_its_top_Å": {"O–H, parting": 1.34, "H–C, forming": 1.45, "Ru–O, forming": 3.23}, "bader_charge_of_the_gas's_atoms_at_its_end_e": 0.79, "reaction_energy_eV": {"r²SCAN+rVV10": -1.37, "rev-vdW-DF2": -1.22, "optB88-vdW": -1.64, "HSE06-D3(BJ)": -1.33, "ωB97M-V": -1.46, "spread": "0.42 eV (31%)"}, "vibrations": "calculated", "log10_prefactor_per_second_at_250_C": 12.4, "notes_on_the_results": {"doubts": ["An approximate top stands in for its transition state, so its rate is rough. By r²SCAN+rVV10 at 250 °C its product mostly falls back, so its rate rests on the assumed further step, and would be higher if that is quicker."]}}, "other_reactions": [{"equation": "O–H* + Ru(C₆H₆)(chd) → O–Ru(chd)(C₆H₆·H)*", "doubts": ["Some of these results are doubtful; see the notes after them."], "r²SCAN+rVV10": {"reaction_energy_eV": -0.51}, "notes_on_the_results": {"doubts": ["At 250 °C its product mostly falls back.", "Another proposed path, which might be lower, came to nothing in DFT.", "A path with a saddle 0.33 eV lower was passed over, for its poorer product or its other stages.", "Its reaction energy is that of a lower form of the product, to which no way was calculated."]}}, {"equation": "Ru(C₆H₆)(chd) → Ru(C₆H₆)* + chd, with further changes of bonds", "doubts": ["Its rate, and any one energy for its whole equation, let the by-product leave as the product takes its settled form, which has more bonds to the face. No barrier to that was searched for, so the rate is an upper limit."], "r²SCAN+rVV10": {"reaction_energy_with_the_by_product_in_the_gas_eV": 1.05}, "notes_on_the_results": {"doubts": ["Bonds other than its own changed too, and the energies include that."]}}]}}, "inhibitor_on_the_clean_surfaces": {"TiN(100)": {"cell": "1.16 nm², 104 atoms before the gas, 3×3 k-points and 510 eV", "whole_molecule": {"held_by": "2 bonds between its N and the face's Ti", "shortest_distances_Å": {"its N to the face's Ti": 2.5}, "its_most_stretched_bond": "Si–N, by 4%", "bader_charge_of_the_bound_molecule_e": -0.07, "binding_energy_eV": {"r²SCAN+rVV10": -1.43, "rev-vdW-DF2": -1.17, "optB88-vdW": -1.4, "spread": "0.26 eV (18%)"}, "vibrations": "calculated", "desorption": {"log10_prefactor_per_second_at_250_C": 20.5, "log10_rate_constant_per_second": {"r²SCAN+rVV10": [4.8, 7.8, 9.8], "rev-vdW-DF2": [7.9, 10.3, 11.9], "optB88-vdW": [5.2, 8.2, 10.1], "spread": [3.1, 2.5, 2.1]}}}, "fastest_reaction_by_r²SCAN+rVV10_at_250_C": {"equation": "SiMe₂(NMe₂)₂ → SiMe₂(NMe₂)* + NMe₂*", "doubts": ["Some of these results are doubtful; see the notes after them."], "sort": "scission of its Si–NMe₂ bond", "lengths_at_its_top_Å": {"Si–N, parting": 2.28}, "bader_charge_of_the_gas's_atoms_at_its_end_e": 0.17, "reaction_energy_eV": {"r²SCAN+rVV10": -1.52, "rev-vdW-DF2": -1.19, "optB88-vdW": -1.42, "spread": "0.33 eV (22%)"}, "vibrations": "calculated", "log10_prefactor_per_second_at_250_C": 11.1, "notes_on_the_results": {"doubts": ["Its reaction energy is that of a lower form of the product, to which no way was calculated."]}}, "other_reactions": [{"equation": "SiMe₂(NMe₂)₂ → C₆H₁₇N₂Si* + H*, by C–H scission, with the H going to the face's N", "r²SCAN+rVV10": {"reaction_energy_eV": -0.26}, "notes_on_the_results": {"doubts": ["At 250 °C its product mostly falls back."]}}, {"equation": "SiMe₂(NMe₂)₂ → C₆H₁₇N₂Si* + H*, by C–H scission, on the face's metal atoms", "r²SCAN+rVV10": {"reaction_energy_eV": -1.25}}]}, "SiO₂": {"cell": "1.45 nm², 101 atoms before the gas, 1×1 k-points and 540 eV", "whole_molecule": {"held_by": "2 hydrogen bonds between its N and the face's H", "shortest_distances_Å": {"its N to the face's H": 1.6}, "bader_charge_of_the_bound_molecule_e": 0.17, "binding_energy_eV": {"r²SCAN+rVV10": -1.3, "rev-vdW-DF2": -1.23, "optB88-vdW": -1.45, "HSE06-D3(BJ)": -1.28, "ωB97M-V": -1.21, "spread": "0.24 eV (18%)"}, "vibrations": "calculated", "desorption": {"log10_prefactor_per_second_at_250_C": 20.2, "log10_rate_constant_per_second": {"r²SCAN+rVV10": [5.7, 8.5, 10.3], "rev-vdW-DF2": [6.5, 9.1, 10.9], "optB88-vdW": [3.9, 7.0, 9.1], "HSE06-D3(BJ)": [5.9, 8.6, 10.4], "ωB97M-V": [6.7, 9.3, 11.0], "spread": [2.8, 2.3, 1.9]}}}, "fastest_reaction_by_r²SCAN+rVV10_at_250_C": {"equation": "O–H* + SiMe₂(NMe₂)₂ → O–SiMe₂(NMe₂)* + HNMe₂", "sort": "exchange of its NMe₂ with the face's O–H", "lengths_at_its_top_Å": {"O–H, parting": 1.95, "H–N, forming": 1.02}, "desorption_barrier_of_the_by_product_eV": {"r²SCAN+rVV10": 0.41, "rev-vdW-DF2": 0.37, "optB88-vdW": 0.54, "HSE06-D3(BJ)": 0.41, "ωB97M-V": 0.45, "spread": "0.17 eV (41%)"}, "vibrations": "calculated", "log10_prefactor_per_second_at_250_C": 11.3}}}, "inhibitor_layers": {"TiN(100)": {"form": "a layer of SiC₄H₁₂N and C₂H₆N from SiMe₂(NMe₂)₂, held by Si–N and N–Ti bonds (SiMe₂(NMe₂)₂ → SiC₄H₁₂N* + C₂H₆N*)", "molecules_in_the_cell": 2, "molecules_per_nm2": 1.1, "height_Å": 4.0, "bonds_to_the_face_of_its_largest_fragment": {"Si–N": {"for_each_molecule": 1.0, "mean_Å": 1.73}, "N–Ti": {"for_each_molecule": 1.0, "mean_Å": 2.36}}, "share_of_the_face_hidden_from_above": 0.72, "widest_opening_from_above_Å": 2.9, "widest_opening_with_one_missing_Å": 9.0, "energy_of_adding_the_first_eV": {"r²SCAN+rVV10": -1.53, "rev-vdW-DF2": -1.19, "optB88-vdW": -1.41, "spread": "0.34 eV (22%)"}, "loss_by_heat": {"equation": "C₄H₁₂NSi* → CH₃* + C₃H₉NSi*", "doubts": ["Only the scission of one of each molecule's Si–C bonds was searched. Its other bonds may part far sooner.", "Some of these results are doubtful; see the notes after them."], "reaction_energy_eV": {"r²SCAN+rVV10": 1.44, "rev-vdW-DF2": 1.49, "optB88-vdW": 1.44, "spread": "0.05 eV (3%)"}, "vibrations": "calculated and estimated", "log10_rate_of_crossing_its_top_per_molecule_per_second": {"r²SCAN+rVV10": [-7.1, -3.3, -0.7], "rev-vdW-DF2": [-7.4, -0.9], "optB88-vdW": [-7.6, -3.6, -1.0]}, "notes_on_the_results": {"doubts": ["By r²SCAN+rVV10 at 250 °C its product mostly falls back, so its rate of crossing is an upper limit on its decomposing by this path.", "In C₄H₁₂NSi* → CH₃* + C₃H₉NSi* nothing was followed to the gas. Its products lie where the path ended, which may be far above their lowest places. So the molecule may decompose nearly as fast as it crosses that top."]}}, "loss_by_H₂": {"equation": "C₄H₁₂NSi* + H₂ → C₄H₁₃NSi + H*", "reaction_energy_with_the_by_product_in_the_gas_eV": {"r²SCAN+rVV10": 2.09, "rev-vdW-DF2": 1.86, "optB88-vdW": 2.05, "spread": "0.23 eV (11%)"}, "vibrations": "calculated", "log10_rate_per_molecule_per_second": {"r²SCAN+rVV10": [-24.6, -19.1, -15.4], "rev-vdW-DF2": [-23.7, -18.4, -14.8], "optB88-vdW": [-23.7, -18.4, -14.8], "spread": [0.9, 0.7, 0.6]}, "notes_on_the_results": {"doubts": ["Bonds other than its own changed too, and the energies include that."]}}}, "SiO₂": {"form": "a layer of SiC₄H₁₂N from SiMe₂(NMe₂)₂, held by Si–O bonds, in place of some of the face's H (SiMe₂(NMe₂)₂ + H* → SiC₄H₁₂N* + C₂H₇N)", "molecules_in_the_cell": 3, "molecules_per_nm2": 2.1, "height_Å": 3.8, "bonds_to_the_face": {"Si–O": {"for_each_molecule": 1.0, "mean_Å": 1.68}}, "share_of_the_face_hidden_from_above": 0.74, "widest_opening_from_above_Å": 4.0, "widest_opening_with_one_missing_Å": 6.1, "face's_protons_left_in_the_cell": {"O–H": 3}, "energy_of_adding_the_first_eV": {"r²SCAN+rVV10": -1.47, "rev-vdW-DF2": -1.4, "optB88-vdW": -1.56, "HSE06-D3(BJ)": -1.49, "ωB97M-V": -1.41, "spread": "0.16 eV (11%)"}, "loss_by_heat": {"equation": "C₄H₁₂NOSi* + H* → C₄H₁₃NOSi", "doubts": ["Some of these results are doubtful; see the notes after them."], "reaction_energy_with_the_by_product_in_the_gas_eV": {"r²SCAN+rVV10": 2.52, "rev-vdW-DF2": 2.26, "optB88-vdW": 2.59, "HSE06-D3(BJ)": 2.54, "ωB97M-V": 2.56, "spread": "0.33 eV (13%)"}, "vibrations": "calculated", "log10_rate_per_molecule_per_second": {"r²SCAN+rVV10": [-11.2, -6.6, -3.4], "rev-vdW-DF2": [-9.2, -4.9, -2.0], "optB88-vdW": [-10.5, -5.7, -2.6], "HSE06-D3(BJ)": [-10.9, -6.3, -3.2], "ωB97M-V": [-10.9, -6.3, -3.2], "spread": [2.0, 1.7, 1.4]}, "notes_on_the_results": {"doubts": ["Another proposed path, which might be lower, came to nothing in DFT.", "A path with a saddle 0.22 eV lower was passed over, for its poorer product or its other stages.", "The layer is crowded, in that its weakest molecule gains 0.5 eV less than a lone one in r²SCAN+rVV10. Any one molecule's loss can relieve that, so a fast loss may only thin the layer."]}}, "loss_by_H₂": {"equation": "C₄H₁₂NSi* + H₂ → C₄H₁₃NSi + H*", "doubts": ["Some of these results are doubtful; see the notes after them."], "reaction_energy_with_the_by_product_in_the_gas_eV": {"r²SCAN+rVV10": 1.38, "rev-vdW-DF2": 1.21, "optB88-vdW": 1.52, "HSE06-D3(BJ)": 1.34, "ωB97M-V": 1.49, "spread": "0.31 eV (22%)"}, "vibrations": "calculated", "log10_rate_per_molecule_per_second": {"r²SCAN+rVV10": [-27.7, -21.8, -17.7], "rev-vdW-DF2": [-26.4, -20.7, -16.8], "optB88-vdW": [-27.9, -21.9, -17.8], "HSE06-D3(BJ)": [-27.3, -21.4, -17.4], "ωB97M-V": [-30.0, -23.6, -19.2], "spread": [3.6, 2.9, 2.4]}, "notes_on_the_results": {"doubts": ["The layer is crowded, in that its weakest molecule gains 0.5 eV less than a lone one in r²SCAN+rVV10. Any one molecule's loss can relieve that, so a fast loss may only thin the layer."]}}}}, "precursor_on_a_full_layer": {"TiN(100)": {"note": "These take the layer as given, though r²SCAN+rVV10 doesn't show it to stay at 350 °C.", "cell": "1.78 nm², with 214 atoms in the slab and its layer, 2×2 k-points and a cutoff of 510 eV", "whole_molecule": {"held_by": "no bond or hydrogen bond, going by distances", "shortest_distances_Å": {"its H to the face's Ti": 2.81}, "height_of_its_Ru_above_the_undisturbed_layer's_highest_heavy_atom_Å": 2.8, "bader_charge_of_the_bound_molecule_e": -0.03, "binding_energy_eV": {"r²SCAN+rVV10": -0.75, "rev-vdW-DF2": -0.62, "optB88-vdW": -0.88, "spread": "0.26 eV (35%)"}, "vibrations": "estimated", "desorption": {"log10_prefactor_per_second_at_250_C": 17.9, "log10_rate_constant_per_second": {"r²SCAN+rVV10": [10.3, 11.8, 12.7], "rev-vdW-DF2": [11.8, 13.0, "at once"], "optB88-vdW": [8.7, 10.5, 11.7], "spread": [3.1, 2.5, null]}}}, "fastest_reaction_by_r²SCAN+rVV10_at_250_C": {"equation": "Ru(C₆H₆)(chd) → Ru(chd)* + C₆H₆*", "doubts": ["Some of these results are doubtful; see the notes after them."], "sort": "scission of its Ru–C₆H₆ bond", "lengths_at_its_top_Å": {"Ru–C, parting": 2.66}, "reaction_energy_eV": {"r²SCAN+rVV10": -0.4, "rev-vdW-DF2": -0.16, "optB88-vdW": -0.45, "spread": "0.29 eV (72%)"}, "vibrations": "estimated", "log10_prefactor_per_second_at_250_C": 12.7, "notes_on_the_results": {"doubts": ["Its saddle wasn't followed down to the reactants and the products."]}}}, "SiO₂": {"cell": "1.45 nm², with 152 atoms in the slab and its layer, 1×1 k-points and a cutoff of 540 eV", "not_searched": ["The clean face's reaction O–H* + Ru(C₆H₆)(chd) → O–Ru(chd)(C₆H₆·H)* wasn't searched here."], "whole_molecule": {"held_by": "no bond or hydrogen bond, going by distances", "shortest_distances_Å": {"its H to the face's Si": 2.93}, "height_of_its_Ru_above_the_undisturbed_layer's_highest_heavy_atom_Å": 1.2, "bader_charge_of_the_bound_molecule_e": 0.0, "binding_energy_eV": {"r²SCAN+rVV10": -0.77, "rev-vdW-DF2": -0.69, "optB88-vdW": -1.03, "HSE06-D3(BJ)": -0.79, "ωB97M-V": -0.94, "spread": "0.34 eV (44%)"}, "vibrations": "estimated", "desorption": {"log10_prefactor_per_second_at_250_C": 17.9, "log10_rate_constant_per_second": {"r²SCAN+rVV10": [10.1, 11.6, 12.6], "rev-vdW-DF2": [11.0, 12.3, "at once"], "optB88-vdW": [7.0, 9.1, 10.5], "HSE06-D3(BJ)": [9.8, 11.4, 12.4], "ωB97M-V": [8.0, 10.0, 11.2], "spread": [4.0, 3.2, null]}}}, "fastest_reaction_by_r²SCAN+rVV10_at_250_C": {"equation": "O–H* + Ru(C₆H₆)(chd) → O–Ru(C₆H₆)(chd·H)*", "doubts": ["Some of these results are doubtful; see the notes after them."], "sort": "addition of the face's O–H to its chd ligand and its Ru", "lengths_at_its_top_Å": {"O–H, parting": 1.71, "H–C, forming": 1.15, "Ru–O, forming": 3.07}, "reaction_energy_eV": {"r²SCAN+rVV10": 0.64, "rev-vdW-DF2": 0.83, "optB88-vdW": 0.3, "HSE06-D3(BJ)": 0.81, "ωB97M-V": 0.4, "spread": "0.53 eV (83%)"}, "vibrations": "estimated", "log10_prefactor_per_second_at_250_C": 11.5, "notes_on_the_results": {"doubts": ["By r²SCAN+rVV10 at 250 °C its product mostly falls back, so its rate rests on the assumed further step, and would be higher if that is quicker."]}}}}, "precursor_on_a_layer_with_one_molecule_missing": {"TiN(100)": {"note": "These take the layer as given, though r²SCAN+rVV10 doesn't show it to stay at 350 °C.", "cell": "1.78 nm², with 187 atoms in the slab and its layer, 2×2 k-points and a cutoff of 510 eV", "whole_molecule": {"held_by": "no bond or hydrogen bond, going by distances", "shortest_distances_Å": {"its H to the face's Ti": 2.33}, "height_of_its_Ru_above_the_undisturbed_layer's_highest_heavy_atom_Å": 1.4, "bader_charge_of_the_bound_molecule_e": -0.06, "binding_energy_eV": {"r²SCAN+rVV10": -0.97, "rev-vdW-DF2": -0.79, "optB88-vdW": -1.05, "spread": "0.26 eV (27%)"}, "vibrations": "estimated", "desorption": {"log10_prefactor_per_second_at_250_C": 17.9, "log10_rate_constant_per_second": {"r²SCAN+rVV10": [7.7, 9.7, 11.0], "rev-vdW-DF2": [9.8, 11.4, 12.4], "optB88-vdW": [6.8, 8.9, 10.3], "spread": [3.0, 2.5, 2.1]}}}}, "SiO₂": {"cell": "1.45 nm², with 135 atoms in the slab and its layer, 1×1 k-points and a cutoff of 540 eV", "not_searched": ["The clean face's reaction O–H* + Ru(C₆H₆)(chd) → O–Ru(chd)(C₆H₆·H)* wasn't searched here."], "whole_molecule": {"held_by": "no bond or hydrogen bond, going by distances", "shortest_distances_Å": {"its H to the face's O": 2.38}, "height_of_its_Ru_above_the_undisturbed_layer's_highest_heavy_atom_Å": 0.0, "bader_charge_of_the_bound_molecule_e": 0.01, "binding_energy_eV": {"r²SCAN+rVV10": -0.79, "rev-vdW-DF2": -0.72, "optB88-vdW": -1.09, "HSE06-D3(BJ)": -0.9, "ωB97M-V": -0.94, "spread": "0.37 eV (47%)"}, "vibrations": "estimated", "desorption": {"log10_prefactor_per_second_at_250_C": 17.9, "log10_rate_constant_per_second": {"r²SCAN+rVV10": [9.8, 11.4, 12.4], "rev-vdW-DF2": [10.7, 12.1, 13.0], "optB88-vdW": [6.2, 8.5, 10.0], "HSE06-D3(BJ)": [8.5, 10.3, 11.5], "ωB97M-V": [8.1, 10.0, 11.2], "spread": [4.5, 3.6, 3.0]}}}, "other_reactions": [{"equation": "[C₄H₁₂NSi]* + Ru(C₆H₆)(chd) → [C₄H₁₂NSi]Ru(C₆H₆)* + chd, where the inhibitor's group is in square brackets", "doubts": ["Some of these results are doubtful; see the notes after them."], "r²SCAN+rVV10": {"reaction_energy_with_the_by_product_in_the_gas_eV": 2.27}, "notes_on_the_results": {"doubts": ["Its saddle wasn't followed down to the reactants and the products.", "In the learned potential its products didn't keep the equation's bonds while they lay together on the surface, so only their energy apart is given.", "The search met a form of the layer that lies 0.30 eV below the one that it was given, and its energies count from that."]}}], "notes_on_the_results": {"doubts": ["The search met a form of the layer that lies 0.30 eV below the one that it was given, and its energies count from that."]}}}, "comparison": {"about": "These are calculated steps on ideal slabs, and no forecast of whether or where a film grows, even where the methods agree. A rule that we built on such steps called 22 of 50 published cases of selective deposition rightly (44%), where always saying “no selectivity” gets 25. What follows comes from the same states as the rates above. The precursor's uptake is how often an empty site gains it for at least a second. Where the bound molecule stays that long, every collision is assumed to count, less any that a calculated saddle before that state turns back. Otherwise it's the collisions times the chance of its likeliest reaction that leaves its central atom there. It has a range where a product can fall back or carry that atom off, or where the whole molecule, if it ignored its neighbours, would fill most sites but leaves within a second, as the further step that uses that state up takes a second or no time. Where r²SCAN+rVV10 has a by-product leave within that second, its calculated exit is the further step, and gives no range. By our own criterion the inhibitor stays where a lone molecule takes the layer's form within 100 s at 100 Pa, and then can't return to the gas within a second. A form that loses an H to a metal, or an acidic one to a bare metallic nitride's N or a metal's adsorbed O (whose hop to the metal is assumed), stays instead unless it's over 0.2 eV uphill in free energy, with that H adsorbed or gone as H₂ at 0.1 Pa, and always where we lack the H's energy. The layer is then taken to be complete, unless heat removes one of its molecules, or takes one over the top of a scission on a metal (other than a β hydrogen's), within a second, which may only thin it, and the precursor then has no rate. Nor has it where a form that wouldn't last crosses such a top, or loses one of two fragments other than H, sooner than it returns to the gas. Otherwise, where no form stays the surface is taken to be clean, though a few molecules may still break there, and where only another form does, whose layer wasn't calculated, the precursor has no rate. A layer is full by our own cut-off on what a further molecule gains, and a missing molecule's site is as it was before the inhibitor came. Further bonds, cross-links and reactions of a molecule's leftover ligands are left out, and only a few sorts of loss were searched. A form that has given off a by-product is assumed not to return, though on a hydroxylated oxide it might, by taking a neighbouring OH's proton.", "the_inhibitor's_fate": {"TiN(100)": {"note": "These leave out a possible way of decomposing, which wasn't searched.", "r²SCAN+rVV10": ["stays", "stays", "doesn't stay"], "rev-vdW-DF2": ["reacts too slowly to stay", "doesn't stay", "doesn't stay"], "optB88-vdW": ["stays", "stays", "doesn't stay"]}, "SiO₂": {"r²SCAN+rVV10": ["stays", "stays", "stays"], "rev-vdW-DF2": ["stays", "stays", "stays"], "optB88-vdW": ["stays", "stays", "stays"], "HSE06-D3(BJ)": ["stays", "stays", "stays"], "ωB97M-V": ["stays", "stays", "stays"]}}, "log10_of_the_precursor's_uptake_on_TiN(100)_over_that_on_SiO₂": {"without the inhibitor": {"r²SCAN+rVV10": ["-7.9 to -3.7", "-7.4 to -0.3", "-6.9 to 2.0"], "rev-vdW-DF2": ["-10.3 to -4.3", "-9.3 to -0.8", "-8.4 to 1.6"], "optB88-vdW": ["-6.9 to -5.8", "-6.6 to -2.0", "-6.3 to 0.6"], "spread": [3.4, 2.1]}}, "at_250_C": {"the inhibitor": "By r²SCAN+rVV10, on TiN(100) the inhibitor stays, and on SiO₂ it stays. On TiN(100) the layer may decompose far sooner than calculated, by a scission that wasn't searched. On TiN(100) each of its molecules keeps a reactive group on its Si, whose further reactions are left out. On SiO₂ one more molecule would still lower the free energy, by up to 0.5 eV, so a real layer may be denser, and may block better. On SiO₂ each of its molecules keeps a reactive group on its Si, whose further reactions are left out. By rev-vdW-DF2, on TiN(100) it doesn't stay.", "without the inhibitor": "By r²SCAN+rVV10, on TiN(100) the precursor is taken up by reacting (Ru(C₆H₆)(chd) → Ru(chd)* + C₆H₆*, and then C₆H₆ leaves to the gas), at about 10^-3 s⁻¹. On TiN(100) part of that reaction's way has no calculated top, so the rate may be too high. On TiN(100) that reaction may have an easier way than the one that is given, so the rate may be too low. On SiO₂ the precursor is taken up by reacting (O–H* + Ru(C₆H₆)(chd) → O–Ru(C₆H₆)(chd·H)*), at very roughly 10^-3 s⁻¹, or at very roughly 10^4 s⁻¹ if that product, which can fall back, is used up at once. On SiO₂ the top is approximate, so the rate is rough. On SiO₂ that reaction may have an easier way than the one that is given, so the rate may be too low. Its calculated uptake is left undecided between the two by r²SCAN+rVV10 and rev-vdW-DF2, but at least tenfold faster on SiO₂ by optB88-vdW."}}, "run_times": {"about": "Measured hours of all the calculations that this pair draws on, most of which other records share. A card is a GPU.", "programs": ["dft", "dft", "PET-MAD-S 1.6.0", "dft-python", "simple-dftd3 1.7"], "r²SCAN+rVV10": {"core_hours": 2114.33, "card_hours": 1.14}, "rev-vdW-DF2": {"core_hours": 139.8}, "optB88-vdW": {"core_hours": 143.57}, "HSE06-D3(BJ)": {"core_hours": 31.86, "card_hours": 0.16}, "ωB97M-V": {"core_hours": 140.4, "card_hours": 0.34}, "searches, and other runs": {"core_hours": 948.06, "card_hours": 0.34}}}